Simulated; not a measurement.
{"formula": "Y2Mn12P7", "space_group": "P-6", "property": "Bader charges", "method": {"name": "r²SCAN, with Bader's analysis of the density", "program": "our DFT code", "known_error": "In our tests on over 100 crystals, our DFT code's and VASP's mean charges of an element differed by 0.01 e in the median, and by about 0.3 e at most, in perchlorates, where our DFT code's match a calculation with all the electrons."}, "notes": ["Sites are numbered by element in the order of the structure's list, and are given only where an element's atoms differ by 0.05 e or more.", "A Bader charge is not an oxidation state: in a salt it's usually smaller, and in an alloy it also counts how the atoms share the space.", "Our own script averages the atoms' charges, and gives any maximum of the density on a bond between two like atoms of a non-metal or metalloid to those atoms.", "Electrons between the atoms, as in an electride, count as an atom's unless the density has a maximum there.", "The remaining notes are on the crystal's structure and ground state.", "r²SCAN can give a metal moments that are too large, or that the real one lacks, and can choose the wrong order.", "r²SCAN's large moments on Mn made several metals' volumes over 5% too large in our tests."], "caution": "The crystal's structure or ground state is in some doubt; see the notes after the results.", "structure": {"cell": {"a": 9.651, "c": 3.679}, "sites": [["Y", "1a", 0, 0, 0], ["Y", "1d", "1/3", "2/3", 0.5], ["Mn", "3j", 0.0984, 0.3821, 0], ["Mn", "3j", 0.3919, 0.2177, 0], ["Mn", "3k", 0.051, 0.7644, 0.5], ["Mn", "3k", 0.5358, 0.1047, 0.5], ["P", "1e", "2/3", "1/3", 0], ["P", "3j", 0.083, 0.6209, 0], ["P", "3k", 0.2489, 0.0445, 0.5]], "relaxed_in": "r²SCAN", "starting_structure": "a calculated one from the Alexandria database"}, "values": {"mean_charges_e": {"Y": 1.68, "Mn": 0.58, "P": -1.47}, "charges_of_unlike_sites_e": {"Mn1": 0.52, "Mn2": 0.51, "Mn3": 0.45, "Mn4": 0.83, "P1": -1.29, "P2": -1.49, "P3": -1.5}, "mean_basin_volumes_Å3": {"Y": 14.1, "Mn": 11.5, "P": 18.6}}, "ground_state": {"method": "r²SCAN", "program": "our DFT code", "energy_above_hull_meV_per_atom": 0, "magnetic_order": "antiferromagnetic"}, "notes_on_the_results": {"notes": ["The remaining notes are on the crystal's structure and ground state.", "A non-collinear magnetic order, of which none was calculated, is likely to be lower.", "In its magnetic order, a distortion strains the crystal by up to 0.2% and shifts atoms by up to 0.04 Å, which is averaged out in the structure that is given."]}, "run_times": {"this_property": ["Our DFT code, r²SCAN single point with Bader charges (42 atoms, 160 k-points, spin-polarised): 14 min on 16 vCPUs (AMD EPYC)."]}}